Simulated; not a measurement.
{"formula": "RbMgRhF6", "space_group": "Imma", "property": "lattice thermal conductivity", "of": {"temperature_K": 300}, "method": {"name": "harmonic phonons by finite displacements in r²SCAN", "program": "Our DFT code for the forces and phonopy 4.13 for the interpolation, with our own scripts for the force constants and sums", "known_error": "In our tests of r²SCAN, 11 of 136 crystals with a measured structure had an imaginary mode, and in 7 crystals whose lowest mode was at 20i to 73i cm⁻¹, VASP's lay within 9 cm⁻¹ of it."}, "notes": ["Wavevectors q are in the reciprocal axes of the conventional cell.", "The remaining notes are on the crystal's structure and ground state.", "In our tests on compounds of Rh, Ir, Pd, Pt or Au with oxygen or a halogen, the gap in r²SCAN was typically 30 to 50% narrower than HSE06's, which may itself be too wide."], "caution": "Some of these results are doubtful; see the notes after them.", "structure": {"cell": {"a": 7.206, "b": 7.247, "c": 10.395}, "sites": [["Rb", "4e", 0, 0.25, 0.6558], ["Mg", "4a", 0, 0, 0], ["Rh", "4c", 0.25, 0.25, 0.25], ["F", "4e", 0, 0.25, 0.3308], ["F", "4e", 0, 0.25, 0.9394], ["F", "16j", 0.1984, 0.0464, 0.1293]], "relaxed_in": "r²SCAN", "starting_structure": "a calculated one from the Alexandria database"}, "values": {"conductivity_W_per_m_K": null}, "ground_state": {"method": "r²SCAN", "program": "our DFT code", "energy_above_hull_meV_per_atom": 0, "magnetic_order": "none"}, "notes_on_the_results": {"notes": ["No conductivity was calculated, since the Boltzmann equation needs every phonon to be real.", "There are imaginary modes at 1 of the 5 wavevectors that were calculated. The lowest calculated mode is 21i cm⁻¹ at the zone-boundary point q = (0, 0, 1). It has 87% of its kinetic energy on F. F moves furthest. So the crystal would probably distort at 0 K, unless zero-point motion prevents it. Heat can make such a structure stable, which harmonic phonons can't show."]}, "run_times": {"this_property": ["Our DFT code, r²SCAN single point (18 atoms, 128 k-points): 44 s on 4 vCPUs (Intel Xeon).", "Our DFT code, r²SCAN single point, 76 runs: from 9 s (18 atoms, 128 k-points) to 75 s (36 atoms, 64 k-points) on 16 vCPUs, summing to 40 min.", "Our DFT code, r²SCAN DFPT permittivity and Born charges with their ground state (18 atoms, 72 k-points, further k-points of its own for the field's response): 82 s on 16 vCPUs (Intel Xeon).", "phonopy, phonon spectrum and thermal properties from given force constants (18 atoms): 7 s on 4 vCPUs (AMD EPYC).", "phonopy, phonon density of states from given force constants (18 atoms): 4 s on 4 vCPUs (AMD EPYC).", "Together these used 11 vCPU-hours."]}}